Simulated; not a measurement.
{"formula": "In3AlN4", "space_group": "Cm", "property": "point defect", "of": {"defect": "Ho on In's site", "site": ["In", "2a", 0.2424, 0, 0.9055]}, "method": {"name": "HSE06 supercell at one k-point, with the atoms held where r²SCAN left them after a search in PBEsol, and corrected for its size, with the 4f electrons of Ho held in the core, as many as Ho³⁺ has", "program": "VASP 6.6.1, with our DFT code for the band gap and the permittivities, and pydefect 0.10.1 for the correction", "known_error": "This sort of defect wasn't checked systematically, but donors' levels deeper than 0.1 eV were 0.3 eV from measured ones on average, and anion vacancies' 0.5 eV; any level at which the 4f shell of Ho gains or loses an electron is missing, and so is any charge that needs one."}, "notes": ["VASP then ran HSE06 on one of the defect's structures and on the perfect cell, with the atoms held. Those are the states that were stable in r²SCAN or might become so, and the hybrid hasn't tested any other charge. The valence-band top is the perfect cell's highest level, moved by r²SCAN's step from its k-point to the true top, and the gap of 1.4 eV is HSE06's by our DFT code.", "The 4f electrons of Ho are held in the core, so any band edge, level or trapping that they would bring is left out.", "An electron that might trap itself beside it wasn't sought. Only the nearest neighbours are listed, so longer bonds may be left out."], "values": {"host_band_gap_eV": 1.41, "stable_charges": [0], "transition_levels": []}, "structure": {"cell": {"a": 12.596, "b": 3.421, "c": 5.952, "beta": 117.86}, "sites": [["In", "2a", 0, 0, 0], ["In", "2a", 0.2424, 0, 0.9055], ["In", "2a", 0.4867, 0, 0.4897], ["Al", "2a", 0.7442, 0, 0.4169], ["N", "2a", 0.1964, 0, 0.2227], ["N", "2a", 0.4326, 0, 0.0973], ["N", "2a", 0.6818, 0, 0.6555], ["N", "2a", 0.9157, 0, 0.5901]], "relaxed_in": "r²SCAN", "starting_structure": "an ordered model of a disordered alloy, made by putting other elements into a structure from the Materials Project or the Crystallography Open Database and relaxing it with the learned potential PET-OMat"}, "ground_state": {"method": "r²SCAN", "program": "our DFT code", "energy_above_hull_meV_per_atom": 69, "magnetic_order": "none"}, "notes_on_the_results": {"notes": ["Charges from +2 to −2 were calculated, in a supercell of 72 atoms whose images lie 10.3 Å apart. There, at one mean-value k-point, away from Γ, VASP relaxed 17 defect structures with PBEsol, and then, with r²SCAN, the best at each charge that the defect held. A relaxation stops, often at its first step in the second functional, once it is predicted to gain under 4 meV more in the first or 8 meV in the second, and that gain is counted. One that runs out of steps may have up to 50 meV left. The size correction (after Kumagai and Oba) uses a static permittivity of 11.2 to 12.2 by axis. Of three sites it is on the one that is lowest at a charge of 0, by 0.01 and 0.04 eV in PBEsol. Its other charges were started only there, and on another site its levels may differ.", "The defect is neutral at every Fermi level, with no level found in the gap. No positive state was found to be stable in the gap. No negative state was found to be stable in the gap.", "Counting from the valence-band top, the study from r²SCAN's energies, in the same gap, has no level in the gap.", "At a charge of 0, it has 4 N at 2.17 to 2.29 Å, where In had 4 N at 2.12 to 2.22 Å.", "The remaining notes are on the crystal's structure and ground state.", "At its size, the gap in r²SCAN is typically 20 to 40% too narrow, by our tests, and can be under half the real one."]}, "run_times": {"this_property": ["Our DFT code, r²SCAN single point (8 atoms, 80 k-points): 5 s on 4 vCPUs (AMD EPYC).", "Our DFT code, HSE06 single point (8 atoms, 135 k-points): 39 s on 16 vCPUs (AMD EPYC).", "Our DFT code, r²SCAN single point with band energies (8 atoms, 225 k-points, bands at 4 k-points): 9 s on 4 vCPUs (AMD EPYC).", "Our DFT code, r²SCAN DFPT Γ-point phonons, permittivity and Born charges with their ground state (8 atoms, 384 k-points, 384-point k-mesh for the density and further k-points of its own for the field's response): 61 s on 16 vCPUs (AMD EPYC).", "pydefect, finite-size charge corrections, 18 runs: 2 to 3 s each on 4 vCPUs, summing to 39 s.", "Its runs, timed or not, include those on the perfect crystal, and the semilocal search for the defect's structures."]}}